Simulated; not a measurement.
{"formula": "CaNb2O6", "space_group": "Pbcn", "property": "the electronic and static permittivities, Born charges and optical vibrations at Γ", "method": {"name": "the dielectric response, starting from the crystal as relaxed in r²SCAN0", "program": "our DFT code", "run_in": "r²SCAN0", "as_run": ["Our DFT code calculated the response to a field and the vibrations at Γ by perturbation theory in r²SCAN0, for the relaxed crystal. The force constants come from a coarser k-mesh than usual, and are corrected by the change that r²SCAN shows between the two."], "by_quantity": ["birefringence: r²SCAN0, of the electrons alone, at long wavelengths; in size", "refractive index: r²SCAN0, of the electrons alone, at long wavelengths"], "in_general": "Perturbation theory gives the electronic permittivity and, except in most magnets, the Born charges. Where it can't take the ground state's functional, another stands in. Harmonic vibrations give the ions' part. Against measurements, r²SCAN's electronic permittivity was typically 5% off (HSE06's 2%), at worst 31% high or 66% low, and the top frequency 3%. Across 120 crystals, r²SCAN's static permittivity was typically 4% off below 20, and 21% above. Our DFT code gives the electrons' response and force constants. A repeat uses VASP. Our own scripts take slopes where runs give only forces or Berry phases, impose symmetry and sum rules, find the modes, and apply Gonze and Lee's formulas."}, "notes": ["Our DFT code calculated the response to a field and the vibrations at Γ by perturbation theory in r²SCAN0, for the relaxed crystal. The force constants come from a coarser k-mesh than usual, and are corrected by the change that r²SCAN shows between the two."], "values": {"electronic_permittivity": 3.93, "static_permittivity": 17.5, "refractive_index": 1.982, "birefringence": 0.09, "lowest_optical_vibration_at_Γ_in_cm⁻¹": 61, "highest_vibration_at_Γ_without_the_longitudinal_shift_in_cm⁻¹": 950, "highest_vibration_at_Γ_with_the_longitudinal_shift_in_cm⁻¹": 950}, "structure": {"cell": {"a": 14.937, "b": 5.746, "c": 5.189}, "sites": [["Ca", "4c", 0, 0.2217, 0.25], ["Nb", "8d", 0.1653, 0.3146, 0.7012], ["O", "8d", 0.0889, 0.1003, 0.5965], ["O", "8d", 0.1003, 0.4304, 0.992], ["O", "8d", 0.2429, 0.3604, 0.3764]], "relaxed_in": "r²SCAN0", "starting_structure": "a measured one from the Crystallography Open Database"}, "notes_on_the_results": {"notes": ["Electronic permittivity ε∞, with the ions held: 3.80 along a, 3.82 along b and 4.16 along c, with a mean of 3.93. Well below the gap and above the vibrations, the mean gives a refractive index of 1.982, and the birefringence is 0.090.", "Born charges in e, as means over directions: Ca +2.83 (principal values +2.44, +2.47 and +3.57), Nb +5.72 (principal values +4.75, +5.80 and +6.61), O1 −2.11 (principal values −3.77, −1.45 and −1.12), O2 −2.51 (principal values −4.10, −2.12 and −1.32), O3 −2.51 (principal values −4.41, −2.21 and −0.90).", "Static permittivity, with the ions free and the cell held: 16.2 along a, 15.2 along b and 21.3 along c, with a mean of 17.5. Of the 13.6 that the ions add to the mean, 1.94 comes from the vibration at 256 cm⁻¹ (kinetic energy 49% O and 46% Nb), 1.81 from that at 262 cm⁻¹ (61% O and 32% Ca) and 1.40 from that at 136 cm⁻¹ (57% O and 39% Ca). The lowest vibration that adds 0.1 or more is at 114 cm⁻¹ (43% O, 37% Nb and 20% Ca), and adds 0.35. The polar vibrations' mean frequency, weighted by what each adds and taken over inverse squares, is 227 cm⁻¹.", "Optical vibrations at Γ, without the longitudinal shift, run from 61 to 950 cm⁻¹, and number 105. The lowest one's kinetic energy is 65% Nb and 33% O, and the highest one's 85% O and 15% Nb. With the field that a long polar wave brings, the polar vibrations reach 949 cm⁻¹ at most, so the highest frequency is still the 950 of one that isn't polar."]}, "run_times": {"this_calculation": ["Our DFT code, r²SCAN0 DFPT Γ-point phonons with their ground state (36 atoms, 12 k-points): 59 min on 32 vCPUs (Intel Xeon).", "Our DFT code, r²SCAN DFPT Γ-point phonons with their ground state, 2 runs (36 atoms): 4.2 min (12 k-points) and 6.5 min (24 k-points) on 16 vCPUs (AMD EPYC).", "Our DFT code, r²SCAN0 single point (36 atoms, 9 k-points): 67 s on 16 vCPUs (Intel Xeon).", "Our DFT code, r²SCAN0 DFPT permittivity and Born charges with their ground state (36 atoms, 9 k-points): 9.7 min on 16 vCPUs (Intel Xeon).", "Together these used 37 vCPU-hours."]}}